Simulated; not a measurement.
{"formula": "Y2Si2O7", "space_group": "P2_1/c", "property": "point defect", "of": {"defect": "interstitial Si"}, "method": {"name": "HSE06 supercell at one k-point, with the atoms held where r²SCAN left them after a search in PBEsol, and corrected for its size", "program": "VASP 6.6.1, with our DFT code for the band gap and the permittivities, and pydefect 0.10.1 for the correction", "known_error": "This sort of defect wasn't checked systematically, but donors' levels deeper than 0.1 eV were 0.3 eV from measured ones on average, and anion vacancies' 0.5 eV."}, "notes": ["Charges from +4 to −4 were calculated, in a supercell of 88 atoms whose images lie 10.4 Å apart. There, at one mean-value k-point, away from Γ, VASP relaxed 30 defect structures with PBEsol, and then, with r²SCAN, the best at each charge that the defect held. A relaxation stops, often at its first step in the second functional, once it is predicted to gain under 4 meV more in the first or 8 meV in the second, and that gain is counted. One that runs out of steps may have up to 50 meV left. The size correction (after Kumagai and Oba) uses a static permittivity of 8.5 to 10.3 by axis.", "Each charge's spin was chosen in PBEsol, at a k-point that splits degenerate levels, so a higher one may be the true one. Only its likeliest places were calculated, so a lower one may have been missed. Only the nearest neighbours are listed, so longer bonds may be left out.", "The remaining notes are on the crystal's structure and ground state.", "The gap in r²SCAN is typically 20 to 30% too narrow, by our tests."], "caution": "Some of these results are doubtful; see the notes after them.", "structure": {"cell": {"a": 4.701, "b": 10.852, "c": 5.595, "beta": 96.09}, "sites": [["Y", "4e", 0.388, 0.1507, 0.5927], ["Si", "4e", 0.1405, 0.6118, 0.3566], ["O", "2a", 0, 0, 0], ["O", "4e", 0.1178, 0.2019, 0.2512], ["O", "4e", 0.2946, 0.5513, 0.135], ["O", "4e", 0.3771, 0.6823, 0.5399]], "relaxed_in": "r²SCAN", "starting_structure": "a calculated one from the Materials Project"}, "values": {"host_band_gap_eV": 6.73, "stable_charges": [4, 2, 1, 0, -2], "transition_levels": [{"charges": "+4/+2", "above_valence_band_eV": 3.12, "below_conduction_band_eV": 3.61}, {"charges": "+2/+1", "above_valence_band_eV": 4.0, "below_conduction_band_eV": 2.73}, {"charges": "+1/0", "above_valence_band_eV": 4.38, "below_conduction_band_eV": 2.34}, {"charges": "0/-2", "above_valence_band_eV": 5.13, "below_conduction_band_eV": 1.6}]}, "ground_state": {"method": "r²SCAN", "program": "our DFT code", "energy_above_hull_meV_per_atom": 0, "magnetic_order": "none"}, "notes_on_the_results": {"notes": ["VASP then ran HSE06 on eight of the defect's structures and on the perfect cell, with the atoms held. Those are the states that were stable in r²SCAN or might become so, and the hybrid hasn't tested any other charge. The valence-band top is the perfect cell's highest level, moved by r²SCAN's step from its k-point to the true top, and the gap of 6.7 eV is HSE06's by our DFT code.", "As the Fermi level rises through the gap, the defect's charge goes from +4 to +2, then +1, then 0, then −2. (+4/+2) lies 3.12 eV above the valence-band top and 3.61 eV below the conduction-band bottom. It takes more than one electron at once (negative U), and there the charge +3 lies 0.26 eV higher. (+2/+1) lies 4.00 eV above the valence-band top and 2.73 eV below the conduction-band bottom. (+1/0) lies 4.38 eV above the valence-band top and 2.34 eV below the conduction-band bottom. (0/−2) lies 5.13 eV above the valence-band top and 1.60 eV below the conduction-band bottom. It takes more than one electron at once (negative U), and there the charge −1 lies 0.13 eV higher.", "Counting from the valence-band top, the study from r²SCAN's energies, in the same gap, has (+4/+2) at 3.14 eV; (+2/+1) at 3.90 eV; (+1/0) at 4.35 eV; (0/−2) at 5.05 eV.", "At a charge of +2, it has 3 O at 1.80 to 1.84 Å. At a charge of +1, with one unpaired electron and 67% of the atoms' spin on one Si and one Y, it has 2 O at 1.76 to 1.80 Å, and one Y atom has moved 1.4 Å away from it. At a charge of 0, it has 2 O at 1.67 to 1.81 Å, and 2 O atoms have moved 0.8 to 1.0 Å off their sites. At a charge of +4, it has 4 O at 1.56 to 1.69 Å, and one Si atom has moved 1.2 Å away from it. At a charge of −2, it has 1 O at 1.73 Å, and one O atom has moved 1.7 Å off its site.", "HSE06 often makes so wide a gap too narrow, by a few tenths of an eV or, in the widest, by over 2 eV, so levels may lie further from one edge or both than is given, and one just inside the true gap may be missed.", "Another form of this crystal is 1 meV per atom lower, so this one may be unstable to a distortion that this supercell can't hold."]}, "run_times": {"this_property": ["Our DFT code, r²SCAN single point (22 atoms, 40 k-points): 12 s on 4 vCPUs (Intel Xeon 6975P-C).", "Our DFT code, HSE06 single point with band energies (22 atoms, 20 k-points, bands at 3 k-points): 71 s on 16 vCPUs (AMD EPYC).", "Our DFT code, r²SCAN single point with band energies (22 atoms, 72 k-points, bands at 4 k-points): 15 s on 4 vCPUs (AMD EPYC).", "Our DFT code, r²SCAN DFPT Γ-point phonons, permittivity and Born charges with their ground state (22 atoms, 40 k-points, further k-points of its own for the field's response): 2.4 min on 4 vCPUs (Intel Xeon 6975P-C).", "pydefect, finite-size charge corrections, 40 runs: 2 to 4 s each on 4 vCPUs (AMD EPYC), summing to 2.0 min.", "Its runs, timed or not, include those on the perfect crystal, and the semilocal search for the defect's structures."]}}